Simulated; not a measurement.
{"formula": "CsLaS2", "space_group": "R-3m", "property": "Seebeck coefficient against doping and temperature", "of": {"carriers": "electrons"}, "method": {"name": "Boltzmann equation at a constant relaxation time, on HSE06's bands with spin–orbit coupling, as our own script fitted them to its levels and r²SCAN's", "program": "The DFT code and BoltzTraP2 26.3.1", "known_error": "In our only tests with gaps over 1 eV in r²SCAN, on three oxides and TiCoSb, whose gaps reach 2.2 eV, it fell short of all 14 measured coefficients, typically by a third. Our checks add no k-points between the lines that a note describes, so a value can occasionally be off by several times what they show, above all where many bands cross near an edge, as in a supercell."}, "notes": ["Each mass is that of one parabolic band with as many electrons and the same conductivity or Seebeck coefficient.", "The values without an axis are for grains of all orientations side by side.", "While one sign of carrier conducts, the coefficient depends on how the relaxation time changes with energy, and not on its length. The second set of values has scattering in proportion to the density of states, which in doped crystals missed measurements by more, nearly always falling short, and sometimes had the wrong sign.", "The highest power factor is sought among the dopings of 10¹⁷ to 10²¹ per cm³ that give the coefficient the carriers' own sign, and leave the Fermi level within 0.5 eV of the gap.", "Doping only moves the Fermi level in the static crystal's bands, which is crude at 10²¹ per cm³. Phonon drag and polarons are left out, and whether the crystal can be so doped or so heated isn't calculated.", "The remaining notes are on the crystal's structure and ground state.", "The gap in r²SCAN+rVV10 is typically 20 to 30% too narrow, by our tests."], "values": {"net_doping_per_cm3": [1e+18, 1e+19, 1e+20, 1e+21], "seebeck_coefficient_microvolt_per_K": {"300 K": [-527, -330, -148, -40], "600 K": [-617, -419, -227, -77], "900 K": [-670, -472, -277, -110]}, "seebeck_coefficient_with_scattering_by_density_of_states_microvolt_per_K": {"300 K": [-482, -286, -112, -21], "600 K": [-569, -371, -182, -44], "900 K": [-619, -421, -228, -68]}, "seebeck_coefficient_by_axis_microvolt_per_K": {"a": {"300 K": [-527, -330, -148, -40], "600 K": [-617, -419, -228, -79], "900 K": [-672, -474, -279, -114]}, "c": {"300 K": [-527, -330, -148, -38], "600 K": [-616, -418, -226, -74], "900 K": [-666, -468, -273, -101]}}, "conductivity_over_relaxation_time_1e18_per_ohm_m_s": {"300 K": [0.051, 0.51, 5.1, 45], "600 K": [0.05, 0.49, 4.9, 44], "900 K": [0.048, 0.48, 4.7, 43]}, "conductivity_over_relaxation_time_by_axis_1e18_per_ohm_m_s": {"a": {"300 K": [0.054, 0.54, 5.3, 48], "600 K": [0.052, 0.52, 5.1, 47], "900 K": [0.05, 0.5, 4.9, 46]}, "c": {"300 K": [0.047, 0.47, 4.6, 40], "600 K": [0.045, 0.45, 4.4, 39], "900 K": [0.043, 0.43, 4.2, 38]}}, "fermi_level_above_the_conduction_band_bottom_eV": {"300 K": [-0.09, -0.03, 0.05, 0.26], "600 K": [-0.24, -0.12, 0.01, 0.25], "900 K": [-0.41, -0.23, -0.04, 0.24]}, "conductivity_mass_in_electron_masses": {"300 K": [0.55, 0.55, 0.56, 0.62], "600 K": [0.57, 0.57, 0.58, 0.63], "900 K": [0.59, 0.59, 0.6, 0.65]}, "seebeck_mass_in_electron_masses": {"300 K": [1.3, 1.3, 1.3, 1.3], "600 K": [1.3, 1.3, 1.3, 1.3], "900 K": [1.3, 1.3, 1.3, 1.3]}, "highest_power_factor_over_relaxation_time_1e10_W_per_m_K2_s": {"300 K": 11, "600 K": 30, "900 K": 54}, "doping_at_that_power_factor_per_cm3": {"300 K": 1e+20, "600 K": 3e+20, "900 K": 6e+20}, "seebeck_coefficient_at_that_power_factor_microvolt_per_K": {"300 K": -130, "600 K": -137, "900 K": -138}, "gap_of_these_bands_eV": 3.27}, "structure": {"cell": {"a": 4.31, "c": 24.087}, "sites": [["Cs", "3a", 0, 0, 0], ["La", "3b", 0, 0, 0.5], ["S", "6c", 0, 0, 0.2298]], "relaxed_in": "r²SCAN+rVV10", "starting_structure": "a calculated one from the Materials Project"}, "ground_state": {"method": "r²SCAN+rVV10", "program": "dft", "energy_above_hull_meV_per_atom": 0, "magnetic_order": "none"}, "notes_on_the_results": {"notes": ["The bands are r²SCAN's, corrected by a fit to HSE06's own levels at 56 k-points. Near the edges the fit misses a point that is left out of it by about 6 meV, on average.", "The bands have a gap of 3.27 eV, against a gap of 2.77 eV in r²SCAN with spin–orbit coupling. HSE06 places f bands only roughly, so these results would be unreliable if the narrow f bands of La lay near a band edge, which this calculation doesn't tell.", "Within 0.3 eV of their bottom, the conduction bands have minima at the zone-boundary point k = (0, 0.5, 1) (3 valleys). Here k is in the reciprocal axes of the conventional cell. Valleys with a barrier of under 15 meV between them count as one. Where two bands cross, the interpolation can make the crossing look like a valley.", "The sums count the calculated bands' states within 1.2 eV of the band edges, with BoltzTraP2's limit on the Fermi function's argument (fd._FD_XMAX) set to 60. For the second set, our script finds the mean squared velocity at each energy in bins of 0.005 meV, on up to eight randomly shifted k-meshes.", "BoltzTraP2 interpolated the bands from 1,157 k-points that symmetry leaves distinct, and misses further points near the edges by about 1 meV. The crystal's lattice planes lie up to 8.0 Å apart, so each k-point near a band edge was put on a line of 16 across the zone, at right angles to those planes. As a check, the sums were repeated with lines of half as many, and with a Fourier series that is smoother from one line to the next, each time with other random shifts. That changes the given tables of Seebeck coefficients and conductivities by 1% or less, with a coefficient's size taken as at least 86 μV/K and at most 500."]}, "run_times": {"this_property": ["r²SCAN single point, 2 runs (4 atoms): 6 s (81 k-points) and 7 s (338 k-points) on 4 vCPUs (AMD EPYC).", "r²SCAN single point with band energies, 3 runs (4 atoms, 81 k-points): from 5 s (bands at 15 k-points) to 8 s (bands at 51 k-points) on 4 vCPUs (AMD EPYC), summing to 20 s.", "r²SCAN+SOC single point with band energies, 4 runs (4 atoms, 81 k-points): from 18 s (bands at 8 k-points) to 30 s (bands at 42 k-points) on 4 vCPUs (Intel Xeon), summing to 97 s.", "r²SCAN+SOC single point with band energies (4 atoms, 81 k-points, bands at 130 k-points): 16 s on 16 vCPUs (AMD EPYC).", "Gaussian-process model of a hybrid's correction to the bands, 3 runs: 1 to 2 s each on 4 vCPUs (AMD EPYC), summing to 4 s.", "HSE06+SOC single point with band energies, 2 runs (4 atoms, 49 k-points, light settings): 58 s (bands at 20 k-points) and 93 s (bands at 28 k-points) on 16 vCPUs (Intel Xeon).", "r²SCAN+SOC single point with band energies, 4 runs (4 atoms, 81 k-points): from 24 s (bands at 237 k-points) to 27 s (bands at 238 k-points) on 16 vCPUs (Intel Xeon), summing to 1.7 min.", "BoltzTraP2, band interpolation and Boltzmann transport, 3 runs (4 atoms, 6 bands): from 15 s (585 irreducible k-points) to 21 s (1,157 irreducible k-points) on 4 vCPUs (AMD EPYC), summing to 54 s.", "BoltzTraP2, band interpolation and search for valleys (4 atoms, 6 bands, 213 irreducible k-points): 6 s on 4 vCPUs (AMD EPYC).", "Together these used 85 vCPU-minutes."]}}